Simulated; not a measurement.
{"formula": "BaCa(O2)2", "space_group": "P-1", "property": "surface energy and band edges", "of": {"face": "(0 0 1)", "terminations": ["O, with Ba at 0.57 Å beneath it as cut", "CaO2, with O at 2.25 Å beneath it as cut"]}, "method": {"name": "r²SCAN on a slab, with HSE06 for the band edges that are marked so", "program": "dft", "known_error": "In our tests on ten faces, ionisation energies were on average 0.4 eV off in HSE06 and 0.8 in r²SCAN, and up to 1.1 and 1.7 too low (MgO), and seven faces' affinities 0.3 and 0.4 eV off on average, and up to 0.9 and 1.2; the surface energy is untested."}, "notes": ["The band edges are the crystal's own, and leave out the face's states in the gap, which either side may hold.", "The cut breaks 12.5 Ba–O (2.91 to 2.93 Å) and 6.2 Ca–O (2.28 Å) bonds per nm², for the two new faces together.", "The slab's two sides differ, so its energy and stress are their means, and any pair of numbers is in the order of the terminations.", "The slab is bare and stoichiometric. A learned potential (PET-OMat) chose its cut and starting positions, from which r²SCAN relaxed it, with its middle held. A reconstruction may have been missed.", "The remaining notes are on the crystal's structure and ground state.", "The gap in r²SCAN is typically 20 to 30% too narrow, by our tests."], "structure": {"cell": {"a": 3.963, "b": 4.114, "c": 5.643, "alpha": 88.51, "beta": 87.45, "gamma": 80.05}, "sites": [["Ba", "1a", 0, 0, 0], ["Ca", "1h", 0.5, 0.5, 0.5], ["O", "2i", 0.0641, 0.1594, 0.4968], ["O", "2i", 0.4251, 0.4318, 0.8997]], "relaxed_in": "r²SCAN", "starting_structure": "a calculated one from the Open Quantum Materials Database", "slab": {"atoms": 24, "thickness_A": 22.5, "surface_cell": {"a": 3.96, "b": 4.11, "gamma": 80.0}}}, "values": {"mean_surface_energy_J_per_m2": 0.58, "ionisation_energy_eV": [4.66, 3.73], "electron_affinity_eV": [1.54, 0.61], "ionisation_energy_hse06_eV": [5.5, 4.54], "electron_affinity_hse06_eV": [0.86, -0.1], "filled_surface_states_above_valence_top_eV": 0.3, "mean_tensile_surface_stress_averaged_over_directions_N_per_m": 1.5, "outer_atoms_move_out_from_slab_middle_A": [{"O": 0.08}, {"O": -0.08, "Ca": -0.05}]}, "ground_state": {"method": "r²SCAN", "program": "dft", "energy_above_hull_meV_per_atom": 72, "magnetic_order": "none"}, "notes_on_the_results": {"notes": ["Another cut of this face gives 0.66 J/m², as the mean of its two sides."]}, "run_times": {"this_property": ["The learned potential PET-OMat, first guess at the structure, which DFT may not use (6 atoms): 11 s on 4 vCPUs (AMD EPYC).", "The learned potential PET-OMat, screening and relaxations of candidate slabs, 3 runs (at most 128 atoms): from 88 s (1 face) to 7.8 min (13 faces) on 16 vCPUs (AMD EPYC), summing to 11 min.", "r²SCAN relaxation in a fixed cell, 8 runs (cell with vacuum): from 10 s (18 atoms, 20 k-points, 4 steps) to 40 s (42 atoms, 9 k-points, 5 steps) on 16 vCPUs, summing to 3.0 min.", "r²SCAN single point, 9 runs: from 5 s (6 atoms, 128 k-points) to 41 s (30 atoms, 6 k-points, cell with vacuum) on 4 vCPUs, summing to 2.4 min.", "r²SCAN single point, 11 runs: from 8 s (30 atoms, 16 k-points, cell with vacuum) to 1.8 min (48 atoms, 98 k-points, cell with vacuum) on 16 vCPUs, summing to 4.6 min.", "r²SCAN single point with band energies, 4 runs (cell with vacuum): from 23 s (24 atoms, 30 k-points, bands at 56 k-points) to 44 s (48 atoms, 18 k-points, bands at 35 k-points) on 16 vCPUs (AMD EPYC), summing to 2.2 min.", "r²SCAN single point with band energies, 2 runs (6 atoms, bands at 1 k-point): 4 s (80 k-points) and 7 s (60 k-points) on 4 vCPUs.", "HSE06 single point with band energies (6 atoms, 60 k-points, bands at 5 k-points): 10 s on 16 vCPUs (Intel Xeon).", "HSE06 single point, 4 runs (cell with vacuum): from 17 s (18 atoms, 12 k-points) to 47 s (36 atoms, 8 k-points) on 16 vCPUs (AMD EPYC), summing to 1.9 min.", "Together these used 6.4 vCPU-hours.", "These runs were for 4 cuts of its faces together."]}}